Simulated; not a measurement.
{"formula": "Rb3AsSe16", "space_group": "Fd-3", "property": "band gap under pressure", "method": {"name": "r²SCAN+rVV10, from cells of slightly less and more volume with the shape and atoms relaxed, at 0 K", "program": "dft", "known_error": "In our tests of r²SCAN on nine mostly stiff crystals without moments, the gap's dE/d ln V was on average 1.0 eV from the measured one and its dE/dP 7 meV per GPa, though a soft crystal's error per GPa can be many times that."}, "notes": ["The remaining notes are on the crystal's structure and ground state.", "The gap in r²SCAN+rVV10 is typically 20 to 30% too narrow, by our tests."], "caution": "Some of these results are doubtful; see the notes after them.", "structure": {"origin_choice": 2, "cell": {"a": 16.659}, "sites": [["Rb", "8a", 0.125, 0.125, 0.125], ["Rb", "16d", 0.5, 0.5, 0.5], ["As", "8b", 0.625, 0.625, 0.625], ["Se", "32e", 0.2944, 0.2944, 0.2944], ["Se", "96g", 0.0119, 0.1122, 0.9291]], "relaxed_in": "r²SCAN+rVV10", "starting_structure": "a calculated one from the Materials Project"}, "values": {"gap_slope_with_pressure_meV_per_GPa": -3.0, "gap_slope_with_log_volume_eV": 0.06, "least_direct_gap_slope_with_log_volume_eV": 0.0, "hydrostatic_bulk_modulus_GPa": 19.9}, "ground_state": {"method": "r²SCAN+rVV10", "program": "dft", "energy_above_hull_meV_per_atom": 0, "band_gap_eV": 1.26, "magnetic_order": "none"}, "notes_on_the_results": {"notes": ["With 2% less and more volume (steps of 0.02 in ln V), and the shape and atoms relaxed, the pressure changes by +0.42 and −0.37 GPa, which is a bulk modulus of 19.9 GPa.", "The r²SCAN+rVV10 gap changes by −2 meV when squeezed and by 0 meV when stretched, so dE/d ln V is 0.06 eV and dE/dP is −3.0 meV per GPa. The two sides differ, so that slope is rough.", "The least direct gap changes by −1 meV when squeezed and by −1 meV when stretched, so its dE/d ln V is 0.00 eV and its dE/dP is −0.1 meV per GPa. The two sides differ, so that slope is rough.", "A slope of under 1 eV in the volume is within the method's error, so even its sign is unsure."]}, "run_times": {"this_property": ["r²SCAN+rVV10 relaxation in a fixed cell, 3 runs (40 atoms, 4×4×4 k-mesh): from 30 s (3 steps) to 64 s (5 steps) on 16 vCPUs, summing to 2.3 min.", "r²SCAN+rVV10 single point with band energies, 3 runs (40 atoms, 2×2×2 k-mesh, bands at 9 k-points): 20 to 33 s each on 16 vCPUs (Intel Xeon), summing to 80 s.", "Together these used 59 vCPU-minutes."]}}